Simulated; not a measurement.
{"material": "amorphous Sb₅₉Se₄₁", "family": "selector and phase-change alloys", "design": {"base": "Sb", "second": "Se", "second_percent": 41, "third": null, "third_percent": 0, "fourth": null, "fourth_percent": 0}, "nominal_atomic_percent": {"Sb": 59.0, "Se": 41.0}, "method": "One cell of this glass, which learned potentials quenched from the melt and DFT then relaxed. One cell's values scatter about the glass's. The melts were cooled under a load, which was chosen to bring six trial glasses near their measured densities. So fast a quench leaves more disorder than a real glass has, and the composition may really crystallise or unmix. The cells were relaxed in r²SCAN+rVV10 at one k-point, without spin, first by VASP and then more tightly by our DFT code, which moved this cell's atoms by up to 0.33 Å. The density, the neighbours, the spectrum and HSE06's levels are our DFT code's, of the cells as it left them. The moduli, the formation energy and any dielectric constant are VASP's, of the cells as VASP had left them. A cell counts as relaxed if no force is over 0.15 eV/Å. A learned potential proposes how the ions follow a strain or a field, and directions in which it slides are pinned. That can leave one cell's modulus a fifth too high. The moduli are Voigt's averages, an upper bound. Neighbours are counted within 0.4 Å of the sum of their covalent radii but not across four-membered rings, and their means are over the atoms. The mean bond length averages each kind of bond's median. The formation energy is from the elements' crystals and molecules, whose runs had their own cutoff and k-meshes, with no correction. The electrons' responses are plain r²SCAN's. The spectrum is our DFT code's, of independent electrons on a 2×2×2 mesh, with the empty bands raised by HSE06's shift. Tauc's line is fitted where α is 100,000 to 400,000 per cm. The index is at 1550 nm, from that spectrum alone. The index leaves out the defects' absorption, below the Tauc gap or under 0.25 eV in r²SCAN. A nearly gapless cell's index can be a fifth from the others'. In plain r²SCAN this cell's gap is 0.35 eV at Γ, but 0.12 eV on the spectrum's mesh, so a gap at Γ overstates its band gap.", "check_against_measurements": {"summary": "Against measurements on chalcogenide films and glasses, this method's mean error, and its root-mean-square error in a change, were: density 3% low and 4% (32 cases, and 1 with no value); Young's modulus 14% low and 20% (32 cases); index 7% high and 11% (18 cases); dielectric constant κ 4% high and 24% (8 cases, and 2 with no value); Tauc gap 22% low and 29% (27 cases). Over amorphous materials of all sorts, they were 1% high and 2% for 50 bond lengths, and 1% high and 13% for 53 coordination numbers. Between like materials the Tauc gap did no better than predicting no change. There were too few cases to judge dielectric constant κ. No formation energy or thermal conductivity was compared. The check didn't have our DFT code's relaxation, spectra and levels, so the errors with those are untested.", "properties": {"density": {"bar": "met", "least_change_taken_as_resolved": "10%"}, "Young's modulus": {"bar": "missed, with an error in a change of 20%, against a bar of 13% and 44% for predicting no change", "least_change_taken_as_resolved": "22%"}, "refractive index": {"bar": "missed, with an error in a change of 11%, against a bar of 3.5% and 22% for predicting no change", "least_change_taken_as_resolved": "13%"}, "mean bond length": {"bar": "missed, with an error in a change of 2.7% among films, against a bar of 2% and 22% for predicting no change", "least_change_taken_as_resolved": "4%"}, "mean coordination number": {"bar": "missed, with an error in a change of 13% (15% among films), against a bar of 10% and 69% for predicting no change", "least_change_taken_as_resolved": "17%"}}, "failed": {"Tauc gap, between like materials": "an error in a change of 29%, against a bar of 9% and 24% for predicting no change"}}, "atoms_in_the_cell": {"Sb": 60, "Se": 42}, "density_g_per_cm3": 5.536, "youngs_modulus_gpa": null, "mean_coordination": 2.745, "mean_bond_length_angstrom": 2.739, "formation_energy_ev_per_atom": -0.075, "refractive_index": null, "tauc_gap_ev": 0.629, "bulk_modulus_gpa": null, "shear_modulus_gpa": null, "hse06_gap_between_levels_at_gamma_ev": 0.504, "failures": ["It gave no response to a field. As VASP had left it, its gap in r²SCAN is under 0.25 eV on the spectrum's finer mesh, which is too narrow for a finite field, and its response is left out."], "structure_from_the_learned_potential": {"cubic_cell_side_angstrom": 14.46, "positions_angstrom": {"Sb": [[6.243, 10.808, 3.185], [9.123, 7.417, 10.321], [13.059, 5.63, 1.05], [1.096, 0.619, 5.492], [11.821, 5.432, 5.89], [13.492, 3.217, 14.069], [0.404, 6.765, 13.553], [13.159, 12.681, 7.704], [7.993, 3.581, 4.92], [9.916, 7.833, 13.118], [3.339, 11.7, 10.462], [7.132, 9.193, 7.523], [1.905, 3.518, 7.969], [0.764, 0.777, 11.999], [8.965, 13.286, 12.883], [11.627, 5.906, 10.087], [5.66, 13.045, 9.004], [2.121, 9.575, 14.351], [7.009, 11.313, 10.893], [2.021, 11.835, 3.908], [2.156, 14.368, 0.0], [13.7, 1.26, 1.77], [7.698, 5.136, 0.372], [4.203, 12.91, 12.93], [10.082, 10.461, 0.978], [12.686, 7.702, 11.997], [5.139, 14.457, 4.639], [3.699, 5.42, 4.753], [11.695, 10.159, 5.041], [1.045, 5.136, 2.6], [3.833, 7.266, 8.644], [13.544, 9.726, 10.152], [1.215, 4.182, 12.406], [4.772, 10.721, 6.767], [3.266, 5.019, 0.714], [13.058, 7.178, 7.878], [13.088, 1.782, 10.026], [13.236, 12.085, 11.815], [13.771, 10.593, 2.187], [3.694, 4.066, 10.158], [9.01, 14.103, 2.753], [10.5, 9.811, 9.488], [11.46, 14.403, 13.885], [0.887, 13.102, 10.084], [11.462, 2.333, 12.272], [1.753, 9.545, 11.483], [10.86, 3.311, 8.319], [6.848, 7.13, 3.535], [0.207, 7.702, 4.804], [5.843, 0.402, 0.411], [11.956, 3.244, 3.237], [5.566, 7.67, 13.041], [9.863, 1.752, 1.004], [9.768, 0.739, 7.56], [8.855, 5.199, 7.127], [3.334, 1.346, 10.917], [9.15, 3.494, 10.649], [5.52, 2.457, 8.504], [8.467, 11.7, 8.425], [6.294, 0.743, 10.802]], "Se": [[6.685, 1.282, 2.867], [5.999, 9.047, 9.942], [6.099, 5.166, 12.683], [3.858, 1.974, 14.063], [14.4, 13.562, 3.74], [7.778, 1.86, 13.779], [3.024, 0.657, 8.403], [5.99, 6.286, 5.89], [4.242, 9.64, 4.415], [13.422, 0.699, 6.973], [10.21, 10.952, 12.822], [8.119, 9.327, 4.32], [1.794, 6.117, 7.43], [7.868, 12.633, 0.758], [11.372, 12.44, 1.995], [2.466, 12.899, 6.249], [7.539, 7.819, 0.406], [2.849, 7.232, 11.118], [14.178, 10.112, 5.827], [8.997, 5.695, 3.343], [1.417, 2.501, 2.541], [11.766, 13.288, 9.861], [7.131, 4.55, 9.021], [10.143, 1.927, 4.693], [11.014, 12.367, 6.133], [13.646, 3.73, 5.213], [10.84, 8.562, 7.141], [12.268, 8.99, 0.88], [3.753, 3.164, 5.942], [0.459, 11.751, 0.06], [3.912, 13.25, 2.651], [1.091, 8.529, 2.506], [2.685, 9.404, 7.79], [4.925, 4.353, 2.639], [4.477, 10.789, 14.359], [7.424, 1.258, 6.607], [10.047, 5.269, 13.703], [12.264, 7.171, 3.967], [8.93, 0.867, 10.17], [4.019, 7.531, 0.726], [14.297, 4.191, 10.174], [6.826, 12.496, 5.083]]}}, "structure_relaxed_by_dft": {"cubic_cell_side_angstrom": 14.715, "positions_angstrom": {"Sb": [[6.377, 10.833, 3.496], [9.131, 7.728, 10.669], [13.195, 5.769, 0.984], [1.283, 0.57, 5.375], [12.002, 5.513, 6.062], [13.432, 3.269, 14.268], [0.308, 6.735, 13.708], [13.635, 12.992, 7.535], [8.105, 3.682, 5.154], [9.83, 7.929, 13.517], [3.679, 12.104, 10.53], [7.14, 9.146, 7.937], [1.947, 3.636, 8.045], [0.877, 0.735, 12.137], [8.951, 13.494, 13.379], [11.535, 6.066, 10.445], [5.718, 13.683, 9.081], [1.977, 9.905, 14.466], [7.523, 12.004, 10.555], [2.23, 11.999, 3.997], [2.328, 14.352, 14.502], [13.731, 1.428, 1.817], [7.57, 5.149, 0.345], [4.498, 13.096, 13.115], [10.247, 10.667, 1.026], [12.761, 7.777, 12.402], [5.307, 14.56, 4.767], [3.677, 5.532, 4.787], [12.267, 10.352, 4.861], [0.885, 5.204, 2.573], [3.941, 7.44, 8.882], [14.013, 9.677, 10.601], [1.021, 4.03, 12.641], [4.946, 10.868, 7.107], [3.169, 5.116, 0.738], [13.126, 7.137, 8.196], [13.392, 1.618, 10.072], [13.716, 12.314, 11.773], [13.898, 10.806, 2.393], [3.667, 4.198, 10.289], [9.003, 14.468, 2.874], [10.738, 9.957, 9.738], [11.517, 14.452, 14.373], [1.133, 13.445, 10.112], [11.673, 2.011, 12.352], [1.989, 9.749, 11.602], [11.103, 3.229, 8.362], [6.99, 7.191, 3.712], [0.242, 7.7, 4.903], [5.879, 0.54, 0.432], [12.043, 3.406, 3.284], [5.38, 7.705, 13.339], [9.979, 1.775, 1.052], [9.927, 0.629, 7.808], [9.069, 5.22, 7.406], [3.471, 1.476, 11.061], [9.796, 3.648, 10.892], [5.759, 2.901, 8.649], [8.906, 11.458, 8.119], [6.511, 1.09, 10.855]], "Se": [[6.754, 1.31, 2.982], [6.27, 9.679, 10.428], [5.951, 5.186, 12.966], [3.917, 1.98, 14.372], [0.201, 13.691, 3.634], [7.887, 2.127, 14.198], [3.058, 0.902, 8.56], [6.029, 6.095, 5.896], [4.37, 9.77, 4.786], [13.96, 0.817, 6.966], [10.125, 11.175, 13.16], [8.178, 9.32, 4.744], [2.001, 6.323, 7.589], [7.893, 12.862, 1.006], [11.481, 12.766, 1.96], [2.665, 13.173, 6.287], [7.499, 7.902, 0.298], [2.85, 7.311, 11.344], [14.53, 10.006, 6.112], [9.09, 5.748, 3.459], [1.24, 2.584, 2.458], [12.101, 13.416, 9.59], [7.222, 4.995, 9.24], [10.288, 2.076, 4.744], [11.773, 12.761, 5.751], [13.811, 3.858, 5.207], [11.187, 8.704, 7.492], [12.479, 9.305, 0.844], [3.62, 3.265, 5.983], [0.537, 12.082, 14.129], [4.21, 13.333, 2.742], [0.918, 8.736, 2.617], [2.854, 9.642, 8.097], [4.711, 4.291, 2.675], [4.433, 10.883, 14.483], [7.64, 1.385, 6.822], [9.95, 5.335, 13.949], [12.513, 7.257, 4.148], [9.142, 0.626, 10.358], [3.878, 7.616, 0.81], [14.343, 4.138, 10.458], [7.067, 12.666, 5.231]]}}, "structure_as_vasp_had_left_it": {"cubic_cell_side_angstrom": 14.728, "positions_angstrom": {"Sb": [[6.416, 10.862, 3.464], [9.2, 7.711, 10.677], [13.27, 5.775, 1.009], [1.307, 0.551, 5.373], [12.0, 5.621, 6.085], [13.562, 3.262, 14.343], [0.333, 6.745, 13.715], [13.6, 13.033, 7.551], [8.074, 3.66, 5.092], [9.938, 7.944, 13.508], [3.599, 12.055, 10.538], [7.188, 9.182, 7.913], [1.934, 3.648, 8.097], [0.867, 0.77, 12.118], [9.114, 13.533, 13.236], [11.593, 6.05, 10.421], [5.739, 13.563, 9.124], [1.904, 9.901, 14.474], [7.35, 11.842, 10.778], [2.245, 11.975, 4.01], [2.255, 14.394, 14.542], [13.712, 1.432, 1.914], [7.672, 5.146, 0.397], [4.394, 13.115, 13.126], [10.278, 10.678, 0.942], [12.764, 7.748, 12.398], [5.329, 14.585, 4.7], [3.688, 5.561, 4.84], [12.246, 10.381, 4.873], [0.935, 5.203, 2.616], [3.938, 7.461, 8.902], [13.921, 9.729, 10.61], [1.164, 4.008, 12.709], [4.97, 10.878, 7.065], [3.225, 5.085, 0.776], [13.14, 7.265, 8.216], [13.448, 1.7, 10.117], [13.716, 12.38, 11.802], [13.879, 10.844, 2.41], [3.708, 4.197, 10.318], [9.055, 14.389, 2.758], [10.742, 10.004, 9.8], [11.617, 14.57, 14.317], [1.107, 13.456, 10.098], [11.75, 2.129, 12.413], [1.913, 9.763, 11.602], [11.119, 3.286, 8.335], [6.951, 7.224, 3.763], [0.244, 7.747, 4.922], [5.858, 0.447, 0.405], [12.011, 3.448, 3.301], [5.433, 7.71, 13.458], [9.957, 1.777, 0.997], [9.945, 0.683, 7.71], [9.07, 5.191, 7.351], [3.48, 1.46, 11.066], [9.673, 3.551, 10.836], [5.72, 2.806, 8.608], [8.825, 11.579, 8.33], [6.469, 1.022, 10.843]], "Se": [[6.791, 1.27, 2.918], [6.169, 9.515, 10.382], [5.967, 5.188, 13.07], [3.869, 1.939, 14.361], [0.215, 13.671, 3.634], [7.882, 1.938, 14.094], [3.115, 0.898, 8.545], [6.036, 6.088, 5.978], [4.421, 9.756, 4.738], [13.99, 0.835, 6.954], [10.379, 11.23, 13.082], [8.21, 9.35, 4.738], [1.982, 6.32, 7.616], [7.936, 12.897, 0.804], [11.488, 12.735, 1.965], [2.684, 13.162, 6.295], [7.53, 7.813, 0.438], [2.863, 7.357, 11.37], [14.513, 10.046, 6.142], [9.067, 5.792, 3.459], [1.227, 2.568, 2.568], [12.079, 13.548, 9.597], [7.332, 4.821, 9.301], [10.256, 2.043, 4.701], [11.715, 12.784, 5.787], [13.766, 3.912, 5.227], [11.155, 8.799, 7.517], [12.476, 9.262, 0.908], [3.561, 3.269, 5.984], [0.44, 12.078, 14.164], [4.221, 13.299, 2.706], [0.929, 8.784, 2.641], [2.862, 9.646, 8.052], [4.788, 4.333, 2.737], [4.355, 10.91, 14.508], [7.603, 1.395, 6.777], [10.031, 5.355, 13.939], [12.525, 7.312, 4.139], [9.134, 0.8, 10.282], [3.797, 7.627, 0.819], [14.446, 4.177, 10.533], [7.071, 12.683, 5.227]]}}, "electronic_dielectric_constant": null, "notes_on_the_results": {"why_null": "Values of refractive_index that aren't known to be sound are left out. Values of youngs_modulus_gpa, bulk_modulus_gpa and shear_modulus_gpa that aren't known to be sound are left out."}, "run_times": ["melt and quench on a learned NEP in LAMMPS, and an anneal on PET-MAD-S 1.6, 6 runs (98 to 102 atoms): 809 to 1,423 s each on 4 vCPUs (AMD EPYC, Intel Xeon).", "r²SCAN+rVV10 relaxation in our DFT code, 6 runs (98 to 102 atoms): 59 to 167 s each on 8 vCPUs (AMD EPYC).", "r²SCAN optical spectrum and HSE06 levels in our DFT code, 6 runs (98 to 102 atoms): 121 to 166 s each on 16 vCPUs (AMD EPYC)."]}